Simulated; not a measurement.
{"material": "amorphous Ge₃₅Ga₁₈Te₂₆Se₂₁", "nominal_atomic_percent": {"Ga": 18.0, "Ge": 35.0, "Se": 21.0, "Te": 26.0}, "how_its_cells_were_made": "A learned potential (a NEP) cooled 6 melts of about 100 atoms (starting temperature 1200 K) at 0.7 K/ps, under 0.3 GPa, and another, PET-MAD, annealed them. VASP, in r²SCAN+rVV10 without spin, then relaxed each glass's atoms and volume at 0 K. The melts were cooled under a load, which was chosen to bring six trial glasses near their measured densities. So fast a quench leaves more disorder than a real glass has, and the composition may really crystallise or unmix.", "cell": "Number 4 of 6. One cell's values scatter about the glass's.", "atoms_in_the_cell": {"Ga": 18, "Ge": 35, "Se": 21, "Te": 26}, "structure": {"method": "A learned potential's quench, last relaxed in r²SCAN+rVV10 by our DFT code.", "cubic_cell_side_angstrom": 14.113, "positions_angstrom": {"Ga": [[10.78, 6.13, 5.36], [12.45, 13.39, 9.91], [8.65, 10.74, 13.59], [1.08, 13.7, 6.82], [13.6, 3.88, 1.62], [9.41, 3.84, 2.46], [10.28, 13.22, 8.84], [0.07, 6.13, 9.12], [0.85, 9.02, 12.24], [12.16, 1.98, 7.65], [8.25, 0.49, 2.06], [0.72, 8.98, 2.23], [10.81, 1.45, 13.39], [11.85, 0.72, 3.39], [5.68, 3.38, 3.77], [1.7, 4.97, 12.78], [3.37, 7.3, 10.49], [4.57, 7.35, 4.45]], "Ge": [[11.19, 9.01, 14.03], [4.59, 2.5, 9.84], [5.67, 6.54, 10.58], [14.11, 13.51, 0.64], [1.19, 1.3, 5.08], [9.29, 9.41, 7.18], [6.87, 9.05, 7.65], [5.7, 4.18, 11.37], [8.59, 11.97, 5.04], [3.82, 1.5, 13.32], [10.28, 11.05, 11.72], [7.02, 8.45, 11.25], [3.17, 9.31, 9.06], [1.63, 6.75, 1.44], [5.03, 13.28, 5.38], [10.48, 8.19, 8.88], [6.08, 0.57, 12.76], [8.05, 6.13, 13.43], [2.76, 10.36, 6.69], [9.43, 8.83, 10.97], [2.45, 1.66, 2.9], [6.57, 12.32, 13.68], [12.79, 8.98, 9.1], [12.42, 6.88, 3.69], [7.41, 2.49, 12.01], [4.95, 5.49, 6.85], [4.27, 3.14, 7.4], [6.56, 6.63, 8.31], [7.89, 10.21, 3.22], [11.49, 6.97, 1.37], [4.73, 9.88, 2.05], [10.62, 5.98, 7.83], [2.51, 12.67, 1.08], [13.66, 11.29, 9.33], [4.15, 0.39, 1.55]], "Se": [[13.33, 7.63, 11.04], [9.47, 13.86, 0.16], [2.7, 7.63, 12.81], [4.08, 7.41, 2.1], [7.02, 8.69, 13.65], [10.04, 6.82, 12.16], [11.41, 2.49, 1.62], [3.03, 6.75, 6.17], [6.31, 5.57, 4.78], [0.95, 2.07, 1.01], [7.28, 2.76, 1.84], [10.38, 11.49, 6.65], [14.03, 0.79, 8.65], [7.03, 12.66, 6.71], [13.42, 13.12, 3.03], [3.49, 3.82, 3.01], [9.17, 6.13, 1.66], [9.91, 1.29, 7.91], [8.65, 12.11, 10.15], [14.08, 7.82, 7.44], [13.15, 9.1, 3.97]], "Te": [[4.1, 11.03, 13.66], [0.48, 5.38, 3.59], [4.39, 4.11, 13.61], [2.43, 10.94, 3.16], [9.02, 8.1, 4.98], [5.98, 1.82, 5.88], [8.37, 4.79, 8.45], [14.06, 11.36, 6.73], [3.5, 12.92, 7.65], [6.45, 12.7, 2.24], [1.81, 10.99, 10.69], [12.9, 0.86, 11.98], [2.3, 5.05, 9.74], [1.82, 3.29, 6.66], [2.53, 1.41, 11.01], [12.89, 2.48, 5.12], [9.43, 0.35, 4.4], [13.71, 10.26, 0.09], [6.56, 0.72, 10.06], [9.72, 3.5, 12.24], [5.65, 10.29, 9.75], [10.09, 10.74, 1.75], [12.2, 4.33, 9.18], [12.92, 5.5, 13.86], [5.5, 9.67, 5.45], [9.59, 3.83, 4.99]]}}, "density": {"method": "The volume that VASP's r²SCAN+rVV10 gave after the learned potential's quench.", "known_error": "It was about 4% under the measured density in 32 chalcogenide glasses and films.", "g_per_cm3": 5.18}, "thermal_conductivity": {"method": "Calculated by the harmonic theory of Allen and Feldman, in r²SCAN+rVV10 without spin, by our plane-wave PAW DFT code. That relaxed the cell's atoms again at its volume, to 0.003 eV/Å, and found its force constants by perturbation theory, at 420 eV and Γ. They were interpolated to 4×4×4 wavevectors, with the long-ranged forces of the Born charges. A mode's diffusivity sums its couplings to the others by the heat flux, and we gave that sum's delta function a Gaussian's standard deviation of 0.4 meV, which is four spacings of the lower half of the modes. The modes have Bose–Einstein statistics, and the structure is frozen at every temperature. Anharmonicity, the long free paths of sound waves, any electrons' heat and a film's interfaces are left out.", "known_error": "It usually reads low, and it failed its check on changes. For about 35 chalcogenide glasses and films at room temperature, it gave a median of about 0.75 of the measured value, and 0.6 to 1.15 for eight in ten. Most bulk selenides read about 0.7, as did Ge₂Sb₂Te₅, the best-measured film, while one laboratory's films and two Te-rich glasses mostly read high. It followed the changes among bulk Ge–Ga–Se glasses, but among like tellurides it did worse than assuming none. Other temperatures are unchecked, and many such glasses soften or crystallise below 600 K.", "at_300_k_w_per_m_k": 0.195, "along_x_y_and_z_at_300_k_w_per_m_k": [0.208, 0.203, 0.175], "by_temperature_w_per_m_k": {"100 K": 0.175, "150 K": 0.187, "200 K": 0.192, "250 K": 0.194, "300 K": 0.195, "400 K": 0.197, "500 K": 0.197, "600 K": 0.198}}, "dielectric_response": {"method": "Perturbation theory in r²SCAN+rVV10 by our DFT code, on one shifted k-point, with the ions' part from the harmonic modes at Γ. One soft mode can dominate that part in a cell.", "known_error": "These weren't checked against measurements, and defect levels in a quenched cell's gap can inflate them. In 99 chalcogenide cells the electronic constant was a median 6% above that of a method in VASP, and the static one 9%. In this cell, the program warned that the k-points may be too few for this response.", "electronic_dielectric_constant": 13.1, "static_dielectric_constant": 21.4, "mean_born_charges_e": {"Ga": 2.49, "Ge": 1.31, "Se": -2.19, "Te": -1.72}}, "run_times": ["r²SCAN+rVV10 relaxation, perturbation theory with a field and Allen–Feldman sums in our DFT code (100 atoms): 3,462 s on 16 vCPUs (AMD EPYC)."]}